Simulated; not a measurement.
{"formula": "Gd3ZnAlS7", "space_group": "P6_3", "property": "relaxed structure and formation energy", "method": {"name": "r²SCAN", "program": "dft", "known_error": "On compounds other than oxides and halides in our tests, it missed measured formation enthalpies by 0.06 eV per atom and volumes by 1.6% on average. Its competing phases and elements may have used one too. Put on one zero, their energies agreed within 0.13 meV per atom in nine of ten, but about one magnetic run in fifty ended in another state."}, "notes": ["The hull is built from a list of measured and predicted phases of these elements, in the same method. Most of those were relaxed by a learned potential and then loosely by DFT, which in a few left the potential's cell as it was.", "A label such as S1 counts that element's sites, in the structure's order.", "Our list of phases has no other structure of this formula, so none was compared.", "The gap in r²SCAN is typically 20 to 30% too narrow, by our tests.", "r²SCAN can choose the wrong magnetic order, or give one to a crystal that really has none."], "caution": "Some of these results are doubtful; see the notes after them.", "values": {"formation_energy_eV_per_atom": -1.875, "energy_above_hull_meV_per_atom": 41, "cohesive_energy_eV_per_atom": 5.03, "band_gap_eV": 2.54, "gap_is_direct": false, "least_direct_gap_eV": 2.57, "density_g_per_cm3": 5.09, "volume_Å3_per_atom": 21.45, "magnetic_order": "antiferromagnetic", "kind_of_order_is_decided_in_this_method": false, "net_moment_μB_per_formula_unit": 0.0, "dimensions_of_bonding": 3, "is_polar": true, "nearest_neighbours_Å": {"Zn–S": 2.23, "Al–S": 2.25, "Gd–S": 2.78}, "neighbours": {"Gd": "7 S at 2.78 to 3.05 Å [1 more S at 3.75 Å]", "Zn": "3 S at 2.23 Å [ZnS₃, with angles of 115°]", "Al": "4 S at 2.25 Å [AlS₄ tetrahedron, angles 103 to 115°]", "S1": "1 Al at 2.25 Å and 3 Gd at 2.80 Å", "S2": "1 Al at 2.25 Å and 3 Gd (1 at 2.78, 1 at 2.87 and 1 at 3.05 Å)", "S3": "1 Zn at 2.23 Å and 3 Gd (1 at 2.82, 1 at 2.83 and 1 at 2.96 Å)"}, "shortest_distances_of_other_pairs_Å": {"Zn–Zn": 3.1, "Gd–Zn": 3.38, "Gd–Al": 3.6}, "lowest_mixture_of_other_formulas": [{"formula": "Gd3AlS6", "space_group": "Cmc2_1", "share_of_atoms": 0.833, "formation_energy_eV_per_atom": -2.103, "structure_is_by_analogy": true}, {"formula": "ZnS", "space_group": "F-43m", "share_of_atoms": 0.167, "formation_energy_eV_per_atom": -0.982, "structure_is_from": "the Materials Project"}], "energy_above_that_mixture_meV_per_atom": 41}, "structure": {"cell": {"a": 9.785, "c": 6.21}, "sites": [["Gd", "6c", 0.1524, 0.3792, 0], ["Zn", "2a", 0, 0, 0.1602], ["Al", "2b", "1/3", "2/3", 0.4224], ["S", "2b", "1/3", "2/3", 0.7843], ["S", "6c", 0.0948, 0.572, 0.2686], ["S", "6c", 0.1099, 0.2561, 0.5795]], "relaxed_in": "r²SCAN", "before_relaxation": {"source": "a calculated one from the Materials Project", "space_group": "P6_3", "cell": {"a": 9.765, "c": 6.21}, "sites": [["Gd", "6c", 0.1447, 0.3771, 0], ["Zn", "2a", 0, 0, 0.2688], ["Al", "2b", "1/3", "2/3", 0.4276], ["S", "2b", "1/3", "2/3", 0.7901], ["S", "6c", 0.0952, 0.5769, 0.2705], ["S", "6c", 0.0995, 0.2437, 0.5843]]}}, "notes_on_the_results": {"notes": ["DFT reaches this structure both by itself and after a learned potential has taken the relaxation's first steps. No distortion of lower symmetry was looked for, except any that an order of spins or orbitals brings, so the crystal may be unstable against one.", "The crystal's relaxation moved far from the starting structure.", "Through its 7 S, Gd shares edges with 4 Gd, 1 Zn and 1 Al, and corners with 6 Gd, 1 Zn and 2 Al. Through its 3 S, Zn shares edges with 3 Gd, and corners with 3 Gd. Through its 4 S, Al shares edges with 3 Gd, and corners with 6 Gd.", "The formation energy is relative to ferromagnetic hcp Gd, hcp Zn, fcc Al and orthorhombic S₈.", "The magnetic order is undecided, since the lowest states are too close to rank with confidence.", "The band gap is indirect, from a point near k = (0, 0, 0.07) to a point near k = (0.08, 0.06, 0.25). At their nearest, the two edges' k-points lie 0.20 Å⁻¹ apart. The least direct gap lies at a point near k = (0, 0, 0.1). Here k is in the reciprocal axes of the conventional cell."]}, "run_times": {"relaxation_and_ground_state": ["The learned potential PET-OMat, first guess at the structure, which DFT may not use (24 atoms): 10 s on 4 vCPUs (AMD EPYC).", "r²SCAN single point, 3 runs (24 atoms, 36 k-points, spin-polarised): from 51 s (light settings) to 68 s on 4 vCPUs (AMD EPYC), summing to 3.0 min.", "r²SCAN single point, 17 runs (spin-polarised): from 17 s (24 atoms, 4×4×4 k-mesh, light settings) to 1.7 min (24 atoms, 96 k-points) on 16 vCPUs (AMD EPYC), summing to 11 min.", "r²SCAN relaxation, 2 runs (24 atoms, spin-polarised): 32 s (16 k-points, 9 steps) and 55 s (36 k-points, 7 steps) on 16 vCPUs (AMD EPYC).", "r²SCAN single point with band energies, 3 runs (24 atoms, 96 k-points, spin-polarised): from 2.2 min (bands at 63 k-points) to 3.4 min (bands at 167 k-points) on 16 vCPUs (AMD EPYC), summing to 8.1 min.", "Together these used 5.7 vCPU-hours."]}}